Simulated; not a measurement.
{"formula": "La2CoFeO6", "space_group": "R-3", "property": "magnetic ground state among collinear orders", "method": {"name": "r²SCAN+U (U = 2.3 eV on Co and 2.5 eV on Fe)", "program": "dft", "known_error": "On oxides and halides with a U in our tests, it told rightly whether a magnet has a net moment or is an antiferromagnet in 158 of 184, missed measured ordered moments by 0.3 μB on average, and gave an order to 10 of 11 that really have none. Its competing phases and elements may have used one too. Put on one zero, their energies agreed within 0.13 meV per atom in nine of ten, but about one magnetic run in fifty ended in another state."}, "notes": ["The moments are spins alone, and a site's is that within a sphere whose radius is about 0.4 of its atom's shortest bond.", "In our tests on oxides, the gap in r²SCAN with a U missed measured ones by 0.5 eV on average, and was about as often too wide as too narrow."], "caution": "Some of these results are doubtful; see the notes after them.", "values": {"magnetic_order": "ferromagnetic", "kind_of_order_is_decided_in_this_method": true, "net_moment_μB_per_formula_unit": 5.0, "magnetisation_T": 0.5, "site_moments_μB": {"Co": 0.23, "Fe": 3.91, "O": 0.08}, "list_of_orders": [{"order": "parallel spins", "energy_meV_per_magnetic_atom": 0}, {"order": "spins opposed in 1/6 of the Fe–Fe pairs at 5.44 Å", "energy_meV_per_magnetic_atom": 24}, {"order": "spins opposed in 2/3 of the Fe–Fe pairs at 5.44 Å", "energy_meV_per_magnetic_atom": 42}, {"order": "spins opposed in 1/3 of the Fe–Fe pairs at 5.44 Å", "energy_meV_per_magnetic_atom": 49}, {"order": "spins opposed in all of the Fe–Fe pairs at 5.44 Å", "energy_meV_per_magnetic_atom": 50}]}, "structure": {"cell": {"a": 5.506, "c": 13.234}, "sites": [["La", "6c", 0, 0, 0.2491], ["Co", "3a", 0, 0, 0], ["Fe", "3b", 0, 0, 0.5], ["O", "18f", 0.0061, 0.4447, 0.7491]], "relaxed_in": "r²SCAN+U (U = 2.3 eV on Co and 2.5 eV on Fe)", "starting_structure": "a calculated one from the Open Quantum Materials Database"}, "ground_state": {"method": "r²SCAN+U", "program": "dft", "energy_above_hull_meV_per_atom": 0}, "notes_on_the_results": {"notes": ["By their coarse meshes of k-points, the list's energies can be several meV off.", "The pairs that O bridges at over 140° are Co–O–Fe at 3.87 Å (161°).", "This is the lowest state found from 11 collinear starts. The list's distances and energies, per Fe, are from rougher runs with fewer k-points, on the structure relaxed from parallel spins. With the two compared states relaxed and with the full k-points, the best other state of short period lies 35 meV per Fe higher. An order that turns over less often, as with two layers up and two down, lies closer to parallel spins, at +22 meV per Fe with the full k-points, but isn't counted as the best other state. The list leaves out the state without moments, which lies at +2732.", "A run that starts from free atoms' orbitals, with high parallel spins, ends instead in a metal. That lies 41 meV per atom above the lowest state that a search of the orbitals finds, with both on a starting guess that a learned potential had relaxed and DFT hadn't."]}}